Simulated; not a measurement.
{"formula": "MgPSe2S", "space_group": "C2/m", "property": "lattice thermal conductivity", "of": {"temperature_K": 300}, "method": {"name": "the phonons' Boltzmann equation with three-phonon, four-phonon and isotope scattering, and wave-like tunnelling between branches, on forces from r²SCAN+rVV10", "program": "The DFT code, phono3py 4.13 and FourPhonon 1.3, with our own scripts for the force constants", "known_error": "In our test of r²SCAN+rVV10 near 300 K on 14 crystals of layers or chains, and none of molecules, it was typically a factor of 1.4 from the measured value, and mostly too high."}, "notes": ["Se and S are ordered here on sites with like surroundings, over which a real sample may mix them at random. The conductivity is the ordered model's. Scattering by disorder is left out, so the disordered alloy's may be several times lower, above all where it mixes unlike masses.", "The conductivity is a mean over directions, for the perfect lattice as it is at 0 K, whether or not that survives to this temperature.", "The force constants were fitted to the forces in 142 randomly displaced supercells, with Born charges found by perturbation theory with r²SCAN.", "Across weak bonds the value is the least sure: in three layered crystals, other random supercells moved it by 11 to 24%, and the ratio of the best direction to the worst by up to 37%.", "The strongest bonds set the cubic forces' share, which says little of a loosely held atom.", "The carriers' medians are weighted by the heat that each mode carries, and that of the free path needn't be the product of the other two. These medians follow whichever modes still carry the heat, so more scattering can raise them.", "The carriers' speed along a direction is only its part that way, and the figures that name no direction are of the mean.", "Branches are counted from the lowest at each wavevector.", "The phonons' mesh has 990 wavevectors, and a listed mode's share of the heat is that of all its equivalent wavevectors together. The modes nearest Γ also stand for the longer waves that the mesh misses, so their shares, and those of the lowest frequencies, depend on the mesh.", "Tunnelling between branches is in the conductivity, and is left out of the shares of the heat and of the medians.", "Wavevectors q are in the reciprocal axes of the conventional cell.", "The remaining notes are on the crystal's structure and ground state.", "The gap in r²SCAN+rVV10 is typically 20 to 30% too narrow, by our tests."], "structure": {"cell": {"a": 6.226, "b": 10.993, "c": 6.979, "beta": 105.9}, "sites": [["Mg", "4g", 0, 0.1645, 0], ["P", "4i", 0.4583, 0, 0.8356], ["Se", "8j", 0.2405, 0.3353, 0.259], ["S", "4i", 0.2449, 0, 0.2342]], "relaxed_in": "r²SCAN+rVV10", "starting_structure": "a calculated one, made by putting other elements into a structure from the Materials Project or the Crystallography Open Database and relaxing it with the learned potential PET-OMat"}, "values": {"conductivity_W_per_m_K": 5.5, "conductivity_by_axis_W_per_m_K": {"a": 7.9, "b": 7.2, "c": 1.9}, "principal_conductivities_W_per_m_K": [1.4, 7.2, 7.9], "isotopically_pure_conductivity_W_per_m_K": 5.6, "conductivity_in_100_nm_grains_W_per_m_K": 3.1, "conductivity_by_axis_within_one_100_nm_grain_W_per_m_K": {"a": 4.5, "b": 4.1, "c": 1.0}, "frequency_below_which_heat_is_carried_in_100_nm_grains_cm-1": {"50%": 51, "90%": 108}, "percent_of_heat_by_the_lowest_three_branches_in_100_nm_grains": 77, "lattice_thermal_diffusivity_mm2_per_s": 3.5, "isochoric_heat_capacity_MJ_per_m3_K": 1.59, "heat_carriers": {"median_free_path_nm": 68, "median_speed_km_per_s": 2.8, "median_lifetime_ps": 21, "percent_of_heat_capacity_that_carries_half_the_heat": 0.97}, "heat_carriers_along_the_best_direction": {"median_speed_km_per_s": 2.6, "median_lifetime_ps": 19, "percent_of_heat_capacity_that_carries_half_the_heat": 0.55}, "heat_carriers_along_the_worst_direction": {"median_speed_km_per_s": 1.6, "median_lifetime_ps": 43, "percent_of_heat_capacity_that_carries_half_the_heat": 0.14}, "frequency_below_which_heat_is_carried_cm-1": {"50%": 42, "90%": 77}, "percent_of_heat_by_frequency_cm-1": {"0 to 40": 43, "40 to 60": 33, "60 to 80": 15, "80 to 100": 3, "100 to 120": 2, "over 120": 4}, "percent_of_heat_by_branch": {"1": 24, "2": 27, "3": 34, "4": 8, "5": 0, "6": 0, "7 to 30": 6}, "modes_that_carry_the_most_heat": [{"branch": 3, "at": "q = (0, 1/5, 0)", "equivalent_wavevectors": 2, "frequency_cm-1": 31, "speed_km_per_s": 5.0, "lifetime_ps": 81, "percent_of_heat": 3.0}, {"branch": 3, "at": "q = (0, 1/5, 1/9)", "equivalent_wavevectors": 4, "frequency_cm-1": 33, "speed_km_per_s": 4.7, "lifetime_ps": 53, "percent_of_heat": 2.6}, {"branch": 3, "at": "q = (1/11, 0, −1/9)", "equivalent_wavevectors": 2, "frequency_cm-1": 26, "speed_km_per_s": 5.0, "lifetime_ps": 77, "percent_of_heat": 2.4}, {"branch": 3, "at": "q = (1/11, 0, 0)", "equivalent_wavevectors": 2, "frequency_cm-1": 26, "speed_km_per_s": 5.2, "lifetime_ps": 74, "percent_of_heat": 2.2}, {"branch": 3, "at": "q = (1/11, 1/5, 0)", "equivalent_wavevectors": 4, "frequency_cm-1": 40, "speed_km_per_s": 5.0, "lifetime_ps": 36, "percent_of_heat": 2.0}, {"branch": 3, "at": "q = (1/11, 1/5, −1/9)", "equivalent_wavevectors": 4, "frequency_cm-1": 41, "speed_km_per_s": 4.9, "lifetime_ps": 38, "percent_of_heat": 2.0}, {"branch": 3, "at": "q = (1/11, 1/5, 1/9)", "equivalent_wavevectors": 4, "frequency_cm-1": 42, "speed_km_per_s": 4.8, "lifetime_ps": 29, "percent_of_heat": 1.2}, {"branch": 2, "at": "q = (1/11, 1/5, 0)", "equivalent_wavevectors": 4, "frequency_cm-1": 24, "speed_km_per_s": 3.0, "lifetime_ps": 58, "percent_of_heat": 1.2}], "heat_capacity_weighted_anharmonic_linewidth_percent_of_frequency": 1.7, "cubic_forces_at_classical_thermal_displacements_percent_of_harmonic": 16, "four_phonon_percent_of_heat_carrying_phonons_scattering": 6, "tunnelling_percent_of_conductivity": 2}, "ground_state": {"method": "r²SCAN+rVV10", "program": "dft", "energy_above_hull_meV_per_atom": 3, "magnetic_order": "none"}, "notes_on_the_results": {"notes": ["The direction of the lowest principal value lies along the normal to a and b.", "The conductivity would be 7% higher without four-phonon scattering, and 4% lower in the relaxation-time approximation.", "Our own correction for the longest sound waves, which phono3py's mesh samples poorly, gives 11% of the conductivity.", "The grains' walls are taken to scatter every phonon. The conductivity in grains includes 0.11 W/(m K) of tunnelling, which was calculated again with the walls' scattering added to the modes' widths. The values by axis within one grain include tunnelling.", "By the fitted force constants, the lowest optical mode at Γ is 61 cm⁻¹, with 77% of its kinetic energy on Se and 15% on Mg; and the lowest mode of the waves that double the cell, at q = (0, 0, 1/2), is 18 cm⁻¹, moving the atoms mostly along a, with 65% of its kinetic energy on Se, 13% on S, 12% on P and 10% on Mg. Under 40 cm⁻¹ the fit can be off by tens of cm⁻¹, and can hide a weak instability. A mode can be low because its atoms are heavy, so these shares needn't show which atom is held most loosely.", "A separate calculation of its harmonic spectrum, by frozen waves, found no imaginary mode at its own wavevectors."]}, "run_times": {"this_property": ["Drawing of randomly displaced supercells: 1 s on 4 vCPUs (AMD EPYC).", "r²SCAN+rVV10 single point, 140 runs: from 7 s (30 atoms, 9 k-points) to 24 s (30 atoms, 36 k-points) on 16 vCPUs (AMD EPYC), summing to 26 min.", "r²SCAN+rVV10 single point, 6 runs (30 atoms, 2×2×2 k-mesh): 13 to 16 s each on 4 vCPUs (AMD EPYC), summing to 86 s.", "r²SCAN DFPT permittivity and Born charges with their ground state (10 atoms, 80 k-points, further k-points of its own for the field's response): 26 s on 16 vCPUs (AMD EPYC).", "phono3py and FourPhonon, phonon Boltzmann transport with three-phonon scattering and randomly sampled four-phonon processes, after a fit of force constants to given forces (10 atoms, 990 three-phonon q-points): 6.6 min on 16 vCPUs (Intel Xeon).", "Together these used 8.9 vCPU-hours."]}}